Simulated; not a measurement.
{"formula": "Y6RuGa2", "space_group": "P-62m", "property": "relaxed structure and formation energy", "method": {"name": "r²SCAN", "program": "dft", "known_error": "On alloys and other crystals with few anions or none in our tests, it missed measured formation enthalpies by 0.05 eV per atom and volumes by 1.5% on average. Its competing phases and elements may have used any of our builds. Put on one zero, their energies agreed within 0.13 meV per atom in nine of ten, but about one magnetic run in fifty ended in another state."}, "notes": ["A learned potential took the relaxation's first steps, and DFT finished it. No distortion of lower symmetry was looked for, except any that an order of spins or orbitals brings, so the crystal may be unstable against one.", "The hull is built from a list of measured and predicted phases of these elements, in the same method. Most of those were relaxed by a learned potential and then loosely by DFT, which in a few left the potential's cell as it was.", "In our tests the cohesive energies of 22 transition metals missed by 0.4 eV per atom on average, and a compound carries its elements' errors in proportion.", "The states at the Fermi level are averaged over about 0.1 eV.", "A label such as Y1 counts that element's sites, in the structure's order.", "The formation energy is relative to hcp Y (ferromagnetic in r²SCAN, unlike the real metal; the moments lower that metal by about 40 meV per Y atom), hcp Ru and α-Ga.", "Our list of phases has no other structure of this formula, so none was compared."], "structure": {"cell": {"a": 7.819, "c": 4.365}, "sites": [["Y", "3f", 0.4127, 0, 0], ["Y", "3g", 0.7512, 0, 0.5], ["Ru", "1a", 0, 0, 0], ["Ga", "2d", "1/3", "2/3", 0.5]], "relaxed_in": "r²SCAN", "before_relaxation": {"source": "a calculated one from the Alexandria database", "space_group": "P-62m", "cell": {"a": 7.849, "c": 4.364}, "sites": [["Y", "3f", 0.4096, 0, 0], ["Y", "3g", 0.7504, 0, 0.5], ["Ru", "1a", 0, 0, 0], ["Ga", "2d", "1/3", "2/3", 0.5]]}}, "values": {"formation_energy_eV_per_atom": -0.442, "energy_above_hull_meV_per_atom": 51, "cohesive_energy_eV_per_atom": 4.52, "band_gap_eV": 0.0, "states_at_fermi_level_per_eV_per_atom": 1.03, "unenhanced_sommerfeld_coefficient_mJ_per_K2_per_mol_of_atoms": 2.44, "density_g_per_cm3": 5.56, "volume_Å3_per_atom": 25.67, "magnetic_order": "none", "dimensions_of_bonding": 3, "is_polar": false, "nearest_neighbours_Å": {"Y–Ru": 2.92, "Y–Ga": 2.99}, "neighbours": {"Y1": "4 Ga at 3.21 Å, 1 Ru at 3.23 Å and 6 Y (2 at 3.43 and 4 at 3.56 Å)", "Y2": "2 Ru at 2.92 Å, 2 Ga at 2.99 Å and 8 Y (2 at 3.37, 2 at 3.43 and 4 at 3.56 Å)", "Ru": "9 Y (6 at 2.92 and 3 at 3.23 Å) [tricapped trigonal prism]", "Ga": "9 Y (3 at 2.99 and 6 at 3.21 Å) [tricapped trigonal prism]"}, "lowest_mixture_of_other_formulas": [{"formula": "Y3Ga2", "space_group": "I4/mcm", "share_of_atoms": 0.556, "formation_energy_eV_per_atom": -0.653, "structure_is_from": "the Materials Project"}, {"formula": "Y3Ru", "space_group": "Pnma", "share_of_atoms": 0.444, "formation_energy_eV_per_atom": -0.293, "structure_is_from": "the Materials Project"}], "energy_above_that_mixture_meV_per_atom": 51}, "notes_on_the_results": {"notes": ["No lower state came from starting with parallel or opposed spins. The first, coarse run had moments, which died in the relaxation."]}, "run_times": {"relaxation_and_ground_state": ["The learned potential PET-MAD, first guess at the structure, which DFT may not use (9 atoms): 16 s on 4 vCPUs (AMD EPYC).", "r²SCAN single point, 10 runs (9 atoms): from 9 s (200 k-points, light settings) to 47 s (200 k-points, spin-polarised, light settings) on 4 vCPUs (AMD EPYC), summing to 3.9 min.", "r²SCAN single point (18 atoms, 144 k-points, spin-polarised, light settings): 67 s on 16 vCPUs (AMD EPYC).", "r²SCAN relaxation, 2 runs (9 atoms, 225 k-points, spin-polarised, 4 steps): 18 to 26 s each on 16 vCPUs (AMD EPYC).", "r²SCAN single point with band energies (9 atoms, 225 k-points, bands at 116 k-points): 14 s on 16 vCPUs (AMD EPYC).", "Together these used 50 vCPU-minutes."]}}